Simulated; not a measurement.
{"material": "amorphous B₂Ca₂O₅ on monolayer WSe₂", "family": "amorphous insulators on monolayer channels", "design": {"channel": "WSe2", "host": "B", "guest": "Ca", "share": 0.5, "nitrogen": 0}, "what": "one cell of amorphous B₂Ca₂O₅", "formula": "Ca28B28O70", "method": "Quenched from the melt with the learned potential PET-MAD, which also gave the vibrations, and relaxed with its cell in r²SCAN (our DFT code). The gap with vibrations is from one snapshot, so its difference from the gap at rest is noisy. A gap is at Γ. It passes over one filled level for every 20 anions, and up to as many empty ones that are spread over fewer than ten atoms. The optical permittivity is from r²SCAN in VASP.", "check_against_measurements": {"summary": "This method failed its check, against 20 barriers for holes by photoemission on MoS₂ and WS₂ of one or more layers. A change of insulator was 1.31 eV off (root mean square), where 0.5 was allowed and predicting no change gives 1.28. The values were 1.0 eV off, and the worst, one each of TiO₂ and ZnO, 2.5 eV. Three changes of channel on silica were 0.95 eV off, against 0.57. Six conduction edges by internal photoemission were from 0.4 eV too low to 1.4 eV too high. These figures are from before hydrogen was tethered to the anions in the melt. The channel's gap, which the barrier for electrons subtracts, is unchecked, as are the density, the permittivity and the bonds.", "properties": {}}, "caveats": ["By our own rule, a cell is partly crystallised if its cations' strongest Bragg peak is over half a perfect crystal's. Glassy ones have 0.15 to 0.4 of it, and some lie between.", "The hybrid's gaps of these glasses can miss those of real films by about 2 eV either way. Silica's is 9.9 eV against a measured 8.9 (Afanas'ev and Stesmans, 2000)."], "quench_ps": 14.7, "partly_crystallised": false, "density_g_cm3": 2.537, "optical_permittivity_zz": 2.633, "gap_ev": {"r2scan": 4.441, "hse06": 5.501, "dielectric_dependent_pbe0": 7.485, "dielectric_dependent_pbe0_with_vibrations": 7.19}, "cations": {"B": {"anions_around": 2.893, "median_bond_angstrom": 1.379}, "Ca": {"anions_around": 6.357, "median_bond_angstrom": 2.396}}, "largest_force_left_ev_angstrom": 0.014, "structure_from_learned_potential": {"lattice_angstrom": [[12.063, 0.0, 0.0], [0.0, 12.063, 0.0], [0.0, 0.0, 12.063]], "sites_fractional": [["Ca", 0.6623, 0.9877, 0.5759], ["O", 0.8642, 0.1133, 0.9318], ["O", 0.875, 0.2885, 0.5958], ["O", 0.2459, 0.2911, 0.3941], ["O", 0.9988, 0.8512, 0.1099], ["O", 0.6104, 0.7617, 0.2733], ["O", 0.7646, 0.87, 0.9447], ["Ca", 0.4473, 0.6866, 0.1935], ["O", 0.5267, 0.2183, 0.9541], ["Ca", 0.5784, 0.6672, 0.424], ["O", 0.5642, 0.0202, 0.257], ["O", 0.6635, 0.1374, 0.0662], ["O", 0.3712, 0.9044, 0.6741], ["O", 0.2589, 0.3743, 0.7468], ["B", 0.3549, 0.9845, 0.6093], ["O", 0.2712, 0.6855, 0.3884], ["Ca", 0.1141, 0.9831, 0.4433], ["B", 0.082, 0.9878, 0.7271], ["Ca", 0.308, 0.4987, 0.3899], ["Ca", 0.286, 0.9904, 0.8978], ["O", 0.7677, 0.5351, 0.7993], ["Ca", 0.0771, 0.6915, 0.3591], ["Ca", 0.7257, 0.5037, 0.9915], ["B", 0.7675, 0.7854, 0.6339], ["Ca", 0.15, 0.553, 0.796], ["Ca", 0.5179, 0.4129, 0.2204], ["B", 0.6402, 0.2013, 0.9804], ["Ca", 0.0003, 0.7855, 0.6926], ["O", 0.1528, 0.253, 0.5635], ["B", 0.1686, 0.208, 0.3532], ["B", 0.7617, 0.8015, 0.034], ["B", 0.5356, 0.013, 0.8163], ["Ca", 0.3747, 0.0107, 0.3447], ["O", 0.71, 0.0486, 0.3889], ["Ca", 0.0134, 0.358, 0.4852], ["Ca", 0.1755, 0.4961, 0.1351], ["B", 0.7372, 0.6268, 0.7524], ["O", 0.8235, 0.8779, 0.625], ["O", 0.739, 0.8462, 0.1428], ["O", 0.6176, 0.3043, 0.4599], ["Ca", 0.2778, 0.7429, 0.6022], ["O", 0.5608, 0.4789, 0.9008], ["B", 0.2328, 0.124, 0.0848], ["O", 0.8585, 0.2423, 0.7822], ["Ca", 0.5784, 0.8125, 0.9102], ["O", 0.5098, 0.1215, 0.7816], ["B", 0.3387, 0.2878, 0.1812], ["O", 0.7792, 0.1214, 0.6426], ["O", 0.659, 0.7762, 0.5908], ["O", 0.1735, 0.849, 0.9457], ["Ca", 0.2668, 0.1866, 0.696], ["B", 0.1399, 0.769, 0.8713], ["O", 0.3058, 0.0402, 0.0925], ["B", 0.5051, 0.5394, 0.9747], ["B", 0.6302, 0.8072, 0.1737], ["O", 0.7277, 0.5611, 0.468], ["O", 0.0813, 0.6385, 0.1868], ["O", 0.2693, 0.8726, 0.4478], ["O", 0.0884, 0.9451, 0.6219], ["Ca", 0.0084, 0.9847, 0.9769], ["O", 0.7678, 0.6893, 0.0242], ["O", 0.8096, 0.6958, 0.6931], ["B", 0.7838, 0.4822, 0.4313], ["B", 0.5829, 0.7124, 0.6513], ["O", 0.1906, 0.7502, 0.7703], ["O", 0.2492, 0.235, 0.1237], ["O", 0.6241, 0.6685, 0.7532], ["Ca", 0.4895, 0.0732, 0.0986], ["B", 0.0003, 0.4174, 0.9788], ["B", 0.3191, 0.591, 0.9887], ["Ca", 0.7579, 0.035, 0.1921], ["O", 0.3276, 0.8313, 0.2638], ["O", 0.2517, 0.5061, 0.9557], ["O", 0.2941, 0.5471, 0.6585], ["O", 0.9506, 0.0218, 0.1931], ["Ca", 0.7802, 0.2134, 0.4404], ["O", 0.5516, 0.8137, 0.0919], ["O", 0.1348, 0.1153, 0.0283], ["B", 0.6013, 0.0154, 0.3638], ["O", 0.7049, 0.3839, 0.1567], ["Ca", 0.0173, 0.2012, 0.1635], ["O", 0.2068, 0.1051, 0.3359], ["O", 0.419, 0.6109, 0.9275], ["Ca", 0.2044, 0.3144, 0.9329], ["O", 0.4744, 0.5504, 0.3341], ["O", 0.0442, 0.4081, 0.8719], ["O", 0.3221, 0.3985, 0.2066], ["Ca", 0.4713, 0.5297, 0.7462], ["O", 0.1595, 0.0579, 0.7728], ["B", 0.4592, 0.1808, 0.8691], ["O", 0.4349, 0.2352, 0.1986], ["O", 0.9107, 0.4821, 0.9991], ["B", 0.8167, 0.1993, 0.8831], ["O", 0.7194, 0.2537, 0.9149], ["O", 0.0494, 0.6999, 0.8905], ["B", 0.2322, 0.3037, 0.5061], ["Ca", 0.1854, 0.7955, 0.1312], ["O", 0.0452, 0.8768, 0.3006], ["O", 0.8227, 0.2284, 0.232], ["O", 0.9944, 0.9481, 0.7932], ["O", 0.5277, 0.5447, 0.0839], ["O", 0.4798, 0.9734, 0.9078], ["O", 0.6155, 0.9526, 0.7643], ["O", 0.3369, 0.0738, 0.5569], ["B", 0.5777, 0.3565, 0.5414], ["B", 0.0752, 0.5695, 0.549], ["O", 0.0619, 0.2422, 0.3388], ["B", 0.9953, 0.9163, 0.2046], ["B", 0.836, 0.213, 0.6708], ["O", 0.2975, 0.65, 0.0808], ["B", 0.2911, 0.7956, 0.3654], ["O", 0.0582, 0.3627, 0.0616], ["O", 0.5325, 0.9804, 0.4469], ["O", 0.0808, 0.6834, 0.556], ["Ca", 0.9075, 0.4239, 0.746], ["O", 0.105, 0.5186, 0.4497], ["O", 0.8438, 0.4037, 0.3965], ["Ca", 0.8081, 0.9815, 0.7972], ["O", 0.3481, 0.1903, 0.8736], ["Ca", 0.9558, 0.6678, 0.0516], ["B", 0.282, 0.4348, 0.6561], ["O", 0.4858, 0.6835, 0.6123], ["O", 0.3039, 0.3825, 0.552], ["B", 0.7644, 0.3058, 0.1914], ["O", 0.0342, 0.5054, 0.6348], ["O", 0.5391, 0.4081, 0.6224]]}, "structure_after_r2scan": {"lattice_angstrom": [[12.203, -0.213, 0.555], [-0.213, 11.362, -0.088], [0.555, -0.088, 12.041]], "sites_fractional": [["Ca", 0.6776, 0.986, 0.5931], ["O", 0.8561, 0.1254, 0.9512], ["O", 0.8708, 0.3193, 0.618], ["O", 0.1854, 0.2804, 0.3998], ["O", 0.9786, 0.8279, 0.1179], ["O", 0.5941, 0.7656, 0.2818], ["O", 0.7952, 0.8644, 0.9498], ["Ca", 0.4357, 0.689, 0.1952], ["O", 0.508, 0.2156, 0.9868], ["Ca", 0.573, 0.6479, 0.4264], ["O", 0.5416, 0.0317, 0.3012], ["O", 0.6327, 0.1101, 0.0823], ["O", 0.3955, 0.9764, 0.6629], ["O", 0.331, 0.399, 0.6996], ["B", 0.4322, 0.0273, 0.5648], ["O", 0.2428, 0.7041, 0.3098], ["Ca", 0.0939, 0.9136, 0.4678], ["B", 0.0999, 0.9891, 0.742], ["Ca", 0.282, 0.5209, 0.3794], ["Ca", 0.2978, 0.964, 0.8733], ["O", 0.7666, 0.5381, 0.808], ["Ca", 0.041, 0.6653, 0.3248], ["Ca", 0.7162, 0.4783, 0.9894], ["B", 0.7868, 0.7815, 0.62], ["Ca", 0.1846, 0.5412, 0.7688], ["Ca", 0.4924, 0.3971, 0.2191], ["B", 0.6166, 0.1912, 0.009], ["Ca", 0.0008, 0.7707, 0.704], ["O", 0.1619, 0.2651, 0.5953], ["B", 0.1121, 0.1784, 0.3879], ["B", 0.7722, 0.7915, 0.0387], ["B", 0.5477, 0.0061, 0.8324], ["Ca", 0.3463, 0.0562, 0.3562], ["O", 0.696, 0.0503, 0.4102], ["Ca", 0.0211, 0.3651, 0.5076], ["Ca", 0.1928, 0.4848, 0.0927], ["B", 0.74, 0.6222, 0.7456], ["O", 0.8453, 0.881, 0.6196], ["O", 0.7376, 0.8398, 0.1466], ["O", 0.6503, 0.3142, 0.4598], ["Ca", 0.3147, 0.7956, 0.6143], ["O", 0.5554, 0.4636, 0.8932], ["B", 0.2082, 0.1005, 0.0914], ["O", 0.8375, 0.2548, 0.8016], ["Ca", 0.5923, 0.7975, 0.9185], ["O", 0.534, 0.1241, 0.8098], ["B", 0.3046, 0.2683, 0.1997], ["O", 0.7897, 0.1286, 0.6486], ["O", 0.6805, 0.7752, 0.5818], ["O", 0.1551, 0.8458, 0.9489], ["Ca", 0.3064, 0.1862, 0.6832], ["B", 0.1528, 0.7601, 0.869], ["O", 0.2859, 0.0218, 0.0724], ["B", 0.5116, 0.537, 0.97], ["B", 0.6264, 0.8068, 0.1811], ["O", 0.7514, 0.5846, 0.408], ["O", 0.0761, 0.6106, 0.1542], ["O", 0.2794, 0.8627, 0.44], ["O", 0.133, 0.9234, 0.6492], ["Ca", 0.9798, 0.9657, 0.9883], ["O", 0.7687, 0.6726, 0.0277], ["O", 0.8189, 0.6822, 0.6731], ["B", 0.8116, 0.4979, 0.4022], ["B", 0.5961, 0.7218, 0.6533], ["O", 0.2393, 0.7501, 0.7873], ["O", 0.2143, 0.2086, 0.1535], ["O", 0.6323, 0.6669, 0.7478], ["Ca", 0.4631, 0.0101, 0.1211], ["B", 0.0066, 0.3961, 0.9627], ["B", 0.3425, 0.6183, 0.9679], ["Ca", 0.7373, 0.0339, 0.2091], ["O", 0.3376, 0.8773, 0.2454], ["O", 0.2872, 0.5311, 0.9165], ["O", 0.3014, 0.5653, 0.5892], ["O", 0.9251, 0.009, 0.2022], ["Ca", 0.811, 0.2128, 0.447], ["O", 0.5538, 0.8258, 0.1022], ["O", 0.1098, 0.0937, 0.0437], ["B", 0.5858, 0.0248, 0.3976], ["O", 0.6886, 0.3865, 0.1755], ["Ca", 0.0042, 0.1958, 0.1829], ["O", 0.1581, 0.0748, 0.3776], ["O", 0.4559, 0.6385, 0.9262], ["Ca", 0.1617, 0.2328, 0.9112], ["O", 0.4577, 0.5505, 0.3291], ["O", 0.0692, 0.3931, 0.8586], ["O", 0.3011, 0.3895, 0.2062], ["Ca", 0.4672, 0.527, 0.7508], ["O", 0.1664, 0.0752, 0.7872], ["B", 0.4608, 0.182, 0.8901], ["O", 0.3905, 0.2083, 0.2286], ["O", 0.9085, 0.4513, 0.9704], ["B", 0.8019, 0.2097, 0.9086], ["O", 0.7032, 0.2592, 0.953], ["O", 0.0618, 0.6829, 0.8626], ["B", 0.2237, 0.2989, 0.5039], ["Ca", 0.1817, 0.8037, 0.1318], ["O", 0.0243, 0.8634, 0.301], ["O", 0.8111, 0.2315, 0.2371], ["O", 0.9979, 0.9567, 0.7963], ["O", 0.522, 0.5354, 0.0801], ["O", 0.4782, 0.9515, 0.9133], ["O", 0.6343, 0.946, 0.7807], ["O", 0.3879, 0.1231, 0.5236], ["B", 0.6057, 0.3932, 0.5201], ["B", 0.0655, 0.6018, 0.539], ["O", 0.0039, 0.2041, 0.3841], ["B", 0.9721, 0.9006, 0.2114], ["B", 0.8298, 0.2319, 0.687], ["O", 0.3057, 0.6703, 0.0639], ["B", 0.2877, 0.8144, 0.3342], ["O", 0.0523, 0.3439, 0.0487], ["O", 0.5247, 0.9806, 0.4985], ["O", 0.0489, 0.7187, 0.5232], ["Ca", 0.9212, 0.4449, 0.7672], ["O", 0.0981, 0.5328, 0.4472], ["O", 0.8787, 0.4156, 0.3942], ["Ca", 0.8201, 0.9939, 0.8005], ["O", 0.354, 0.1909, 0.8732], ["Ca", 0.9587, 0.6479, 0.0335], ["B", 0.3188, 0.4492, 0.6004], ["O", 0.4937, 0.7133, 0.6301], ["O", 0.3159, 0.3746, 0.5038], ["B", 0.7503, 0.3098, 0.2054], ["O", 0.0418, 0.5492, 0.6419], ["O", 0.5643, 0.4775, 0.5766]]}, "run_times": ["r²SCAN and HSE06 on the channel in our DFT code, 2 runs (3 to 12 atoms): 24 to 45 s each on 16 vCPUs (AMD EPYC, Intel Xeon).", "melt, quench and vibrations of the glass with PET-MAD, 6 runs (126 atoms): 2,785 to 2,914 s each on 4 vCPUs (AMD EPYC).", "r²SCAN relaxation of the glass in our DFT code, 6 runs (126 atoms): 351 to 1,269 s each on 16 vCPUs (AMD EPYC).", "levels of the glass in our DFT code, once with HSE06 and twice with dielectric-dependent PBE0, 6 runs (126 atoms): 346 to 601 s each on 16 vCPUs (AMD EPYC, Intel Xeon).", "melt and quench of the film with PET-MAD, 16 runs (156 atoms): 1,121 to 3,226 s each on 4 vCPUs (AMD EPYC, Intel Xeon).", "relaxation of the sheet on the film with PET-MAD and D3, 16 runs (192 atoms): 488 to 885 s each on 4 vCPUs (AMD EPYC).", "r²SCAN+rVV10 relaxation of the stack in our DFT code, 16 runs (192 atoms): 88 to 141 s each on 16 vCPUs (AMD EPYC)."]}